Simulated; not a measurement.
{"step": "Cu(dmap)* → Cu* + dmap*", "abbreviations": {"dmap": "1-dimethylamino-2-propoxide, C5H12NO"}, "face": "Cu(111)", "about": "Part of a network of reactions for the thermal atomic layer deposition of Cu on itself. The slab was cut from the crystal at rev-vdW-DF2's lattice (a = 3.608 Å), and is 6.2 Å thick, with its lowest 50% of atoms held. In rev-vdW-DF2's tests of this slab with Cl, CO and an adatom, a finer k-mesh than the energies' moved an energy of adsorption by up to 0.02 eV (1.4%), a wider cell (where the site was the same) by 0.03 eV (2.2%), and more held layers by 0.04 eV (3.0%), where the percentages are of those energies' mean size.", "method": "Plane-wave PAW DFT in our DFT code. rev-vdW-DF2 made the structures and vibrations, from starts that learned potentials proposed, and r²SCAN+rVV10, optB88-vdW and RPBE are single points on those structures. optB88-vdW is close kin to rev-vdW-DF2, so their agreement shows little, and RPBE has no dispersion, so it binds large fragments too weakly. A star marks what is adsorbed. Each fragment is alone in its cell on a clean face, where a film that grows is crowded and rough. Energies are electronic, with no zero-point energy unless they say so. The slab is Cu64, with its lowest 32 atoms held, in a cell of 0.90 nm² by 25 Å, with a dipole correction. Its k-mesh is 2×2 shifted for structures and 4×4 shifted for energies, which are extrapolated from a Gaussian smearing of 0.2 eV. Each energy had a search for lower electronic states. rev-vdW-DF2's also tested for a magnet, and the other methods have spin only where it found one. Wavenumbers are with the slab held still, so by the reduced mass the stretch of a bond to one of its atoms is too low, by up to about half where that atom is much the lighter. Reactants and products are each at their lowest found, and apart, from runs that aren't among those timed here. Atoms count as bonded within 1.22 times the sum of their covalent radii plus 0.1 Å, and hollows of different stacking aren't told apart.", "search": "The learned potential PET-MAD began 32 scans, and refined the lowest, which it also tried at 24 other places. Another learned potential climbed from 32 copies of the lowest tops. DFT tried 4 of the lowest paths, and a lower one may exist. Moves between sites and conformers are taken to be faster than the step. One calculator jumped between all these structures, which is the likely cause of any warning on its trajectory's energy.", "known_errors": ["Against 15 barriers of small molecules on Ru, Rh, Ir and NiAl, derived from measurements (three are those of functionals that match molecular beams, one of them RPBE), the mean absolute error was 0.41 eV (46% of the mean size) in rev-vdW-DF2, 0.50 (55%) in r²SCAN+rVV10, 0.35 (39%) in optB88-vdW and 0.16 (18%) in RPBE. On average rev-vdW-DF2 put the 7 from the gas 0.56 eV (77%) too low, the 5 splittings on the surface 0.29 eV (31%) too low and the 3 recombinations 0.28 eV (22%) too high. In rev-vdW-DF2, 29 differences between them of over 0.2 eV (0.87 on average) were 58% off, and 86% had the right sign. So rev-vdW-DF2 missed our pass mark (0.2 eV and 25%, with differences under 50% off and 85% right in sign). RPBE met it. Trends between faces are barely tested. No measured case had a halogen, a precursor or a large ligand, or was on Mo or a silicide.", "In all 26 whole reactions that were checked against tabulated enthalpies (of metal halides, carbonyls and RuO₄), all four methods put the way from the gaseous precursor to the film too far uphill, by a mean 1.6 to 1.9 eV a molecule (47% to 57% of the mean size). Their spread doesn't show this error, and how it's shared among the steps is unknown.", "A random 162 steps were searched again on PET-MAD alone, about three times as hard and from another seed. In rev-vdW-DF2 its top was over 0.1 eV lower (about 14% of a typical barrier) in 24, and that much higher in 11. Only 10 of the lower ones were converged saddles that lead to the products, and those were at most 0.5 eV lower.", "As a test of the program alone, VASP made r²SCAN+rVV10 single points on the same structures for 1099 steps of smaller fragments without spin. Its barriers differed from our DFT code's by a mean 0.004 eV (0.6% of their mean size), and by at most 0.03."], "outcome": "The top is a saddle that was converged on DFT's forces, with a negative curvature along its mode. DFT relaxations from its two sides gave the structures before and after it. Those could stop at 0.05 eV/Å, so either may be a shelf and no true minimum.", "top_above_the_reactants_eV": {"rev-vdW-DF2": 0.6, "r²SCAN+rVV10": 0.63, "optB88-vdW": 0.57, "RPBE": 0.63, "range": "0.06 eV, 10% of their mean size (0.06 eV without RPBE)"}, "reaction_energy_eV": {"rev-vdW-DF2": 0.28, "r²SCAN+rVV10": 0.29, "optB88-vdW": 0.26, "RPBE": 0.52, "range": "0.26 eV, 77% of their mean size (0.03 eV without RPBE)", "signs": "agree"}, "rates": {"about": "By transition-state theory, at kT/h over the highest in free energy of the top and the two sides, with no tunnelling, diffusion or count of equivalent paths. Where two fragments meet, a constant is per site, and is to be multiplied by both coverages. The adsorbate's atoms vibrate harmonically on a rigid slab, with imaginary modes and those under 50 cm⁻¹ raised to that, which understates the entropy of what is loosely bound.", "°C": [200, 300, 400], "forward": {"rev-vdW-DF2_zero_point_change_to_the_top_eV": -0.06, "rev-vdW-DF2_prefactor_over_the_top_at_300_°C_per_s": "6.0e+12", "log10_rate_constant_per_s": {"rev-vdW-DF2": [7.0, 8.0, 8.8], "r²SCAN+rVV10": [6.6, 7.7, 8.5], "optB88-vdW": [7.3, 8.2, 8.9], "RPBE": [6.7, 7.8, 8.5], "range": [0.7, 0.5, 0.4], "range_without_RPBE": [0.7, 0.5, 0.4]}}, "backward": {"rev-vdW-DF2_zero_point_change_to_the_top_eV": -0.05, "rev-vdW-DF2_prefactor_over_the_top_at_300_°C_per_s": "9.6e+12", "log10_rate_constant_per_s": {"rev-vdW-DF2": [10.1, 10.6, 11.0], "r²SCAN+rVV10": [9.8, 10.4, 10.8], "optB88-vdW": [10.2, 10.7, 11.1], "RPBE": [12.3, 12.5, 12.6], "range": [2.5, 2.1, 1.8], "range_without_RPBE": [0.4, 0.3, 0.3]}}}, "in_rev-vdW-DF2": {"apart": {"Cu(dmap)*": "Cu to 4 Cu; O to 3 Cu", "Cu*": "Cu to 3 Cu", "dmap*": "O to 3 Cu; N to 1 Cu"}, "along_the_path": {"before": {"eV_against_the_top_on_the_structures_mesh": -0.58, "parting_Cu1–N12_Å": 2.02, "bonded": "Cu to 3 Cu; O to 3 Cu"}, "top": {"eV_against_the_top_on_the_structures_mesh": 0.0, "parting_Cu1–N12_Å": 3.01, "bonded": "Cu to 3 Cu; O to 3 Cu"}, "after": {"eV_against_the_top_on_the_structures_mesh": -0.23, "parting_Cu1–N12_Å": 4.59, "bonded": "Cu to 3 Cu; O to 3 Cu"}}, "at_the_top": {"bonds_to_the_slab_Å": {"Cu1–Cu(s)": [2.37, 2.38, 2.39], "O8–Cu(s)": [2.03, 2.03, 2.04]}, "own_bonds_Å": {"C2–C6": 1.52, "C6–O8": 1.43, "C6–C9": 1.53, "C9–N12": 1.46, "N12–C13": 1.46, "N12–C17": 1.45}, "bader_charge_e": -0.52, "bader_charges_e": {"Cu1": 0.06, "C2": 0.01, "C6": 0.5, "O8": -1.08, "C9": 0.33, "N12": -0.96, "C13": 0.32, "C17": 0.32}, "work_function_eV": {"clean": 5.02, "with_it": 3.73}, "d_band_centre_of_the_bonded_atoms_when_clean_eV": -2.44, "largest_move_of_a_slab_atom_Å": 0.17, "wavenumbers_cm-1": "22i 53 57 64 91 94 105 157 174 182 208 228 263 271 287 337 386 401 454 517 528 822 840 895 918 1012 1031 1044 1064 1075 1104 1130 1182 1245 1263 1289 1303 1345 1357 1381 1400 1404 1420 1426 1430 1434 1439 1447 2779 2797 2812 2825 2884 2922 2939 2954 2991 2995 3003 3012", "structure_Å": "Cu1 0.00 0.00 1.82; C2 -5.06 -3.04 3.25; H3 -5.05 -4.04 2.79; H4 -5.99 -2.53 2.94; H5 -5.07 -3.16 4.34; C6 -3.85 -2.24 2.79; H7 -2.93 -2.77 3.12; O8 -3.81 -2.17 1.36; C9 -3.89 -0.84 3.39; H10 -4.15 -0.91 4.47; H11 -4.71 -0.30 2.89; N12 -2.66 -0.06 3.21; C13 -2.91 1.37 3.43; H14 -1.99 1.94 3.21; H15 -3.23 1.58 4.47; H16 -3.69 1.72 2.74; C17 -1.59 -0.52 4.07; H18 -0.66 0.06 3.86; H19 -1.81 -0.38 5.15; H20 -1.37 -1.59 3.89; Cu(s) 0.05 -1.47 -0.04; Cu(s) -1.26 0.83 -0.03; Cu(s) 1.32 0.80 0.00; Cu(s) -3.80 -3.72 0.04; Cu(s) -5.15 -1.38 0.06; Cu(s) -2.43 -1.35 0.12"}}, "run_times": ["a search for a fragment's poses with the learned potential PET-MAD (84 atoms): 716 s on 16 vCPUs (Intel Xeon).", "a search for a step's saddles with the learned potential PET-MAD (84 atoms): 1,551 s on 16 vCPUs (Intel Xeon).", "rev-vdW-DF2 search for a saddle and its ends in our DFT code, with the learned potential PET-MAD choosing the steps, 2 runs (84 atoms): 420 to 1,070 s each on 16 vCPUs (AMD EPYC).", "rev-vdW-DF2 relaxation of a slab in our DFT code (64 atoms): 33 s on 16 vCPUs (AMD EPYC).", "rev-vdW-DF2 single point on a slab in our DFT code, with a search for lower electronic states, 3 runs (64 to 84 atoms): 22 to 1,530 s each on 16 vCPUs (AMD EPYC, Intel Xeon).", "r²SCAN+rVV10 single point on a slab in our DFT code, with a search for lower electronic states, 2 runs (64 to 84 atoms): 210 to 404 s each on 16 vCPUs (AMD EPYC).", "optB88-vdW single point on a slab in our DFT code, with a search for lower electronic states, 2 runs (64 to 84 atoms): 73 to 127 s each on 16 vCPUs (Intel Xeon).", "RPBE single point on a slab in our DFT code, with a search for lower electronic states, 2 runs (64 to 84 atoms): 50 to 60 s each on 16 vCPUs (AMD EPYC).", "searches for saddles and their ends with a learned potential, and not DFT (84 atoms): 12 s on one shared H100.", "rev-vdW-DF2 force constants of an adsorbate by finite differences in our DFT code, 4 runs (84 atoms): 433 to 541 s each on 16 vCPUs (AMD EPYC, Intel Xeon)."]}